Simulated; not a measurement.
{"series": "Al0.75Sc0.25N with 8 X on cation sites, in a cell of 48 formula units, as a film at -2% strain", "what_changes": "the element X", "about": "These values are gathered from the members' own records, and the series may have further members that aren't given here. A pair of members is compared in the methods that have both. The methods disagree on it if two put it in opposite orders, each by more than any stated margin, and it's otherwise too close to tell if one is within that margin. Signs are counted likewise. A percentage is null where the mean size is within the margin. Agreement between methods doesn't show that they're right.", "quantities": [{"quantity": "the wurtzite phase's gap, in eV", "methods_and_checks": ["DFT, from structures that the learned potential PET-MAD proposed. Each semilocal functional has its own relaxations, and any other method is a single point on those of r²SCAN+rVV10. A film is a bulk cell, strained from its own composition's stress-free wurtzite phase. The gap counts a defect's level. The nearest checks against measurements follow. The HSE06 gap, against AlScN, AlBN, AlYN and ZnMgO films: 12% off on 13 values (mark 10%); the changes are 39% off; 7 of 8 go the right way. This missed our marks."], "members": [{"member": "Y", "r²SCAN+rVV10": 3.43, "r²SCAN": 3.46, "PBEsol": 2.98, "LDA": 2.97, "HSE06": 4.26}, {"member": "La", "r²SCAN+rVV10": 2.51, "r²SCAN": 2.54, "PBEsol": 2.08, "LDA": 2.11, "HSE06": 3.29}, {"member": "Ga", "r²SCAN+rVV10": 3.99, "r²SCAN": 4.01, "PBEsol": 3.55, "LDA": 3.54, "HSE06": 4.9}], "agreement": {"margin": 0.03, "all methods": {"on_each_member's_sign": {"agree": 3, "disagree": 0}, "on_each_pair's_order": {"agree": 3, "disagree": 0}}, "r²SCAN against r²SCAN+rVV10": {"on_each_member's_sign": {"agree": 3, "disagree": 0}, "on_each_pair's_order": {"agree": 3, "disagree": 0}, "mean_difference": 0.0267, "mean_absolute_difference_as_percent_of_the_mean_size": 0.8, "mean_absolute_difference_in_changes_between_members_as_percent_of_their_mean_size": 0.7}, "PBEsol against r²SCAN+rVV10": {"on_each_member's_sign": {"agree": 3, "disagree": 0}, "on_each_pair's_order": {"agree": 3, "disagree": 0}, "mean_difference": -0.44, "mean_absolute_difference_as_percent_of_the_mean_size": 13.3, "mean_absolute_difference_in_changes_between_members_as_percent_of_their_mean_size": 1.4}, "LDA against r²SCAN+rVV10": {"on_each_member's_sign": {"agree": 3, "disagree": 0}, "on_each_pair's_order": {"agree": 3, "disagree": 0}, "mean_difference": -0.437, "mean_absolute_difference_as_percent_of_the_mean_size": 13.2, "mean_absolute_difference_in_changes_between_members_as_percent_of_their_mean_size": 4.1}, "HSE06 against r²SCAN+rVV10": {"on_each_member's_sign": {"agree": 3, "disagree": 0}, "on_each_pair's_order": {"agree": 3, "disagree": 0}, "mean_difference": 0.84, "mean_absolute_difference_as_percent_of_the_mean_size": 25.4, "mean_absolute_difference_in_changes_between_members_as_percent_of_their_mean_size": 8.8}}}, {"quantity": "the barrier to uniform reversal by the layered hexagonal structure, in meV per formula unit", "methods_and_checks": ["DFT, from structures that the learned potential PET-MAD proposed. Each semilocal functional has its own relaxations, and any other method is a single point on those of r²SCAN+rVV10. A film is a bulk cell, strained from its own composition's stress-free wurtzite phase. A barrier is its top over the starting state, so it leaves out the larger climb from any lower structure on the way. Barriers have no measured values. The nearest checks against measurements follow, for r²SCAN+rVV10. The steepest slope of a uniform reversal's energy against its polarisation, in stress-free cells, against alloy films' coercive fields: 4.0 times as large on 9 values (mark 50%). This missed our marks. In clamped AlScN it's 6 times. Films switch by nuclei and moving walls. That slope's relative changes, against those of coercive fields: the changes are 39% off; 12 of 14 go the right way. This met our marks."], "members": [{"member": "Y", "r²SCAN+rVV10": 356.4, "r²SCAN": 367.5, "PBEsol": 303.8, "LDA": 298.8, "HSE06": 355.3}, {"member": "La", "r²SCAN+rVV10": 389.6, "r²SCAN": 377.8, "PBEsol": 363.7, "LDA": 373.8, "HSE06": 385.6}, {"member": "Ga", "r²SCAN+rVV10": 484.7, "r²SCAN": 488.2, "PBEsol": 443.4, "LDA": 452.7, "HSE06": 482.1}], "agreement": {"margin": 2.0, "all methods": {"on_each_member's_sign": {"agree": 3, "disagree": 0}, "on_each_pair's_order": {"agree": 3, "disagree": 0}}, "r²SCAN against r²SCAN+rVV10": {"on_each_member's_sign": {"agree": 3, "disagree": 0}, "on_each_pair's_order": {"agree": 3, "disagree": 0}, "mean_difference": 0.933, "mean_absolute_difference_as_percent_of_the_mean_size": 2.1, "mean_absolute_difference_in_changes_between_members_as_percent_of_their_mean_size": 17.8}, "PBEsol against r²SCAN+rVV10": {"on_each_member's_sign": {"agree": 3, "disagree": 0}, "on_each_pair's_order": {"agree": 3, "disagree": 0}, "mean_difference": -39.9, "mean_absolute_difference_as_percent_of_the_mean_size": 9.7, "mean_absolute_difference_in_changes_between_members_as_percent_of_their_mean_size": 20.8}, "LDA against r²SCAN+rVV10": {"on_each_member's_sign": {"agree": 3, "disagree": 0}, "on_each_pair's_order": {"agree": 3, "disagree": 0}, "mean_difference": -35.1, "mean_absolute_difference_as_percent_of_the_mean_size": 8.6, "mean_absolute_difference_in_changes_between_members_as_percent_of_their_mean_size": 32.6}, "HSE06 against r²SCAN+rVV10": {"on_each_member's_sign": {"agree": 3, "disagree": 0}, "on_each_pair's_order": {"agree": 3, "disagree": 0}, "mean_difference": -2.57, "mean_absolute_difference_as_percent_of_the_mean_size": 0.6, "mean_absolute_difference_in_changes_between_members_as_percent_of_their_mean_size": 2.3}}}, {"quantity": "the barrier on the lowest free path found, in meV per formula unit", "methods_and_checks": ["DFT, from structures that the learned potential PET-MAD proposed. Each semilocal functional has its own relaxations, and any other method is a single point on those of r²SCAN+rVV10. A film is a bulk cell, strained from its own composition's stress-free wurtzite phase. A barrier is its top over the starting state, so it leaves out the larger climb from any lower structure on the way. On a free path the rows of atoms needn't reverse in step, so its barrier depends on the cell's size. The main method is r²SCAN+rVV10. The other methods have only the saddle that is highest in the main one. Barriers have no measured values. The nearest checks against measurements follow, for r²SCAN+rVV10. The steepest slope of a uniform reversal's energy against its polarisation, in stress-free cells, against alloy films' coercive fields: 4.0 times as large on 9 values (mark 50%). This missed our marks. In clamped AlScN it's 6 times. Films switch by nuclei and moving walls. That slope's relative changes, against those of coercive fields: the changes are 39% off; 12 of 14 go the right way. This met our marks."], "members": [{"member": "Y", "r²SCAN+rVV10": 50.2, "r²SCAN": 47.8, "PBEsol": 46.9, "LDA": 49.0, "HSE06": 46.1}, {"member": "La", "note": "Its own record lists a doubt. In PET-MAD the free path passes through a structure 28 meV per formula unit below both polar states. The barrier that is given counts from the start, and the climb out of that structure is larger.", "r²SCAN+rVV10": 25.1, "r²SCAN": 20.6, "PBEsol": 26.6, "LDA": 28.9, "HSE06": 19.7}, {"member": "Ga", "r²SCAN+rVV10": 89.6, "r²SCAN": 85.3, "PBEsol": 84.9, "LDA": 89.4, "HSE06": 84.1}], "agreement": {"margin": 2.0, "all methods": {"on_each_member's_sign": {"agree": 3, "disagree": 0}, "on_each_pair's_order": {"agree": 3, "disagree": 0}}, "r²SCAN against r²SCAN+rVV10": {"on_each_member's_sign": {"agree": 3, "disagree": 0}, "on_each_pair's_order": {"agree": 3, "disagree": 0}, "mean_difference": -3.73, "mean_absolute_difference_as_percent_of_the_mean_size": 6.8, "mean_absolute_difference_in_changes_between_members_as_percent_of_their_mean_size": 3.3}, "PBEsol against r²SCAN+rVV10": {"on_each_member's_sign": {"agree": 3, "disagree": 0}, "on_each_pair's_order": {"agree": 3, "disagree": 0}, "mean_difference": -2.17, "mean_absolute_difference_as_percent_of_the_mean_size": 5.8, "mean_absolute_difference_in_changes_between_members_as_percent_of_their_mean_size": 9.6}, "LDA against r²SCAN+rVV10": {"on_each_member's_sign": {"agree": 3, "disagree": 0}, "on_each_pair's_order": {"agree": 3, "disagree": 0}, "mean_difference": 0.8, "mean_absolute_difference_as_percent_of_the_mean_size": 3.2, "mean_absolute_difference_in_changes_between_members_as_percent_of_their_mean_size": 7.8}, "HSE06 against r²SCAN+rVV10": {"on_each_member's_sign": {"agree": 3, "disagree": 0}, "on_each_pair's_order": {"agree": 3, "disagree": 0}, "mean_difference": -5.0, "mean_absolute_difference_as_percent_of_the_mean_size": 9.1, "mean_absolute_difference_in_changes_between_members_as_percent_of_their_mean_size": 2.2}}}, {"quantity": "the polarisation that reverses by the layered hexagonal structure, in μC/cm²", "methods_and_checks": ["DFT, from structures that the learned potential PET-MAD proposed. Each semilocal functional has its own relaxations, and any other method is a single point on those of r²SCAN+rVV10. A film is a bulk cell, strained from its own composition's stress-free wurtzite phase. The nearest checks against measurements follow, for r²SCAN+rVV10. The polarisation, against the remanent one of AlScN, AlBN, AlYN, AlGdN, GaScN and ZnMgO films: 7% off on 15 values (mark 10%); the changes are 37% off; 6 of 6 go the right way. This met our marks."], "members": [{"member": "Y", "r²SCAN+rVV10": 112.9, "r²SCAN": 113.3, "PBEsol": 111.4, "LDA": 112.2}, {"member": "La", "r²SCAN+rVV10": 114.8, "r²SCAN": 114.4, "PBEsol": 113.7, "LDA": 115.4}, {"member": "Ga", "r²SCAN+rVV10": 130.2, "r²SCAN": 130.0, "PBEsol": 129.7, "LDA": 131.7}], "agreement": {"margin": 0.3, "all methods": {"on_each_member's_sign": {"agree": 3, "disagree": 0}, "on_each_pair's_order": {"agree": 3, "disagree": 0}}, "r²SCAN against r²SCAN+rVV10": {"on_each_member's_sign": {"agree": 3, "disagree": 0}, "on_each_pair's_order": {"agree": 3, "disagree": 0}, "mean_difference": -0.0667, "mean_absolute_difference_as_percent_of_the_mean_size": 0.3, "mean_absolute_difference_in_changes_between_members_as_percent_of_their_mean_size": 4.6}, "PBEsol against r²SCAN+rVV10": {"on_each_member's_sign": {"agree": 3, "disagree": 0}, "on_each_pair's_order": {"agree": 3, "disagree": 0}, "mean_difference": -1.03, "mean_absolute_difference_as_percent_of_the_mean_size": 0.9, "mean_absolute_difference_in_changes_between_members_as_percent_of_their_mean_size": 5.8}, "LDA against r²SCAN+rVV10": {"on_each_member's_sign": {"agree": 3, "disagree": 0}, "on_each_pair's_order": {"agree": 3, "disagree": 0}, "mean_difference": 0.467, "mean_absolute_difference_as_percent_of_the_mean_size": 0.8, "mean_absolute_difference_in_changes_between_members_as_percent_of_their_mean_size": 12.7}}}]}